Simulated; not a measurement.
{"formula": "YInO3", "space_group": "P6_3cm", "property": "point defect", "of": {"defect": "Sn on In's site"}, "method": {"name": "HSE06 supercell at one k-point, with the atoms relaxed from where r²SCAN left them after a search in PBEsol, and corrected for its size, with r²SCAN's changes of energy in a larger supercell of 210 atoms", "program": "VASP 6.6.1, with our DFT code for the band gap and the permittivities, and pydefect 0.10.1 for the correction", "known_error": "Twenty donors' levels were 0.13 eV from measured ones on average, but the eight deeper than 0.1 eV were 0.3 off and the worst 1.2; those tests had no larger supercell and no relaxation in the hybrid."}, "notes": ["Charges from +1 to −1 were calculated, in a supercell of 90 atoms whose images lie 10.9 Å apart. There, at one mean-value k-point, away from Γ, VASP relaxed 14 defect structures with PBEsol, and then, with r²SCAN, the best at each charge that the defect held. A relaxation stops, often at its first step in the second functional, once it is predicted to gain under 4 meV more in the first or 8 meV in the second, and that gain is counted. One that runs out of steps may have up to 50 meV left. The size correction (after Kumagai and Oba) uses a static permittivity of 12.5 to 12.7 by axis.", "Only the nearest neighbours are listed, so longer bonds may be left out.", "The remaining notes are on the crystal's structure and ground state.", "The gap in r²SCAN is typically 20 to 30% too narrow, by our tests."], "caution": "Some of these results are doubtful; see the notes after them.", "structure": {"cell": {"a": 6.288, "c": 12.27}, "sites": [["Y", "2a", 0, 0, 0], ["Y", "4b", "1/3", "2/3", 0.0356], ["In", "6c", 0.3334, 0, 0.2702], ["O", "2a", 0, 0, 0.3022], ["O", "4b", "1/3", "2/3", 0.2422], ["O", "6c", 0.3059, 0, 0.0991], ["O", "6c", 0.3622, 0, 0.4397]], "relaxed_in": "r²SCAN", "starting_structure": "a measured one from the Crystallography Open Database"}, "values": {"host_band_gap_eV": 3.59, "stable_charges": [1, 0], "further_charges_may_be_stable": true, "transition_levels": [{"charges": "+1/0", "above_valence_band_eV": null, "below_conduction_band_eV": null}]}, "ground_state": {"method": "r²SCAN", "program": "our DFT code", "energy_above_hull_meV_per_atom": 4, "magnetic_order": "none"}, "notes_on_the_results": {"notes": ["VASP then relaxed the perfect cell and two of the defect's structures in HSE06, on the same lattice. The perfect cell's atoms moved by up to 0.01 Å, which gained 0.01 eV, and the defect's structures were given the same moves beforehand. The valence-band top is the perfect cell's highest level, moved by r²SCAN's step from its k-point to the true top. The gap of 3.59 eV is HSE06's by our DFT code on r²SCAN's structure, plus the 0.02 eV by which relaxing widened it at the cell's k-point.", "With r²SCAN, VASP also relaxed the states that are stable or nearly so in a larger supercell, of 210 atoms whose images lie 13.8 Å apart, and corrected them likewise. That changed their energies by +0.01 eV at +1. HSE06 wasn't run in that cell, and its energies at those charges are given the same changes.", "As the Fermi level rises through the gap, the defect's charge goes from +1 to 0. (+1/0) isn't settled: at a charge of 0, the search for a trapped electron found only one that has at most a quarter of its orbital on any one atom, and whose depth this method can't give. It isn't known whether the defect can turn negative.", "Counting from the valence-band top, the study from r²SCAN's energies, in HSE06's gap of 3.57 eV on r²SCAN's structure, has (+1/0) not settled.", "At a charge of +1, it has 5 O at 2.00 to 2.03 Å, where In had 5 O at 2.08 to 2.13 Å.", "The defect's own relaxation in HSE06 gained 0.01 eV at +1 and 0.02 eV at 0.", "At a charge of −1 the extra electrons spread widely from each of the search's usual starting structures that settled in PBEsol, whose conduction band lies too low. So four distorted starting structures were relaxed again at a k-point where that band lies 0.72 eV higher. None gave a settled structure with those electrons localised in the gap. A DX centre isn't ruled out.", "These further numbers aren't settled. By HSE06's own states, at +1 and 0, (+1/0) lies 0.08 eV inside the conduction band. The energy of an electron in a wide orbital depends on the cell. At its one k-point, the perfect crystal's lowest empty level lies 0.45 eV above the conduction-band bottom, and the electron gains up to 0.10 eV by exchange with itself.", "HSE06 often makes so wide a gap too narrow, by a few tenths of an eV or, in the widest, by over 2 eV, so levels may lie further from one edge or both than is given, and one just inside the true gap may be missed.", "The remaining notes are on the crystal's structure and ground state.", "Learned potentials relaxed some other structures of this formula and put them higher, and DFT didn't calculate them, so one may still be lower."]}, "run_times": {"this_property": ["Our DFT code, r²SCAN single point (30 atoms, 32 k-points): 22 s on 4 vCPUs (Intel Xeon 6975P-C).", "Our DFT code, HSE06 single point with band energies (30 atoms, 32 k-points, bands at 3 k-points): 97 s on 16 vCPUs (AMD EPYC).", "Our DFT code, r²SCAN single point with band energies (30 atoms, 75 k-points, bands at 4 k-points): 42 s on 4 vCPUs (Intel Xeon Platinum 8488C).", "Our DFT code, r²SCAN DFPT Γ-point phonons, permittivity and Born charges with their ground state (30 atoms, 75 k-points, further k-points of its own for the field's response): 14 min on 4 vCPUs (Intel Xeon Platinum 8375C).", "pydefect, finite-size charge corrections, 19 runs: 2 to 4 s each on 4 vCPUs, summing to 50 s.", "Its runs, timed or not, include those on the perfect crystal, and the semilocal search for the defect's structures."]}}